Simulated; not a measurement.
{"conductor": "CuAl2 (θ phase)", "boundary": "(211) twin boundary", "disorientation_deg": 68, "guest": "Ni in place of Al", "series": ["The resistance that guests add to the (211) twin boundary of CuAl2 (θ phase)", "The resistance that Ni adds to conductors' grain boundaries"], "method": "Landauer transmission at zero bias between two semi-infinite perfect crystals, from plane-wave PAW DFT in our DFT code, in r²SCAN, PBEsol and LAK (the meta-GGA of Lebeda, Aschebrock and Kümmel), all on one structure. The junction's potential comes from a slab of 120 atoms, with about 15 Å or more of each crystal, k-points that span 38 Å or more, a Gaussian smearing of 0.1 eV and no search for lower electronic states. Each crystal's potential comes from a bulk run of its own. The plane waves fade out smoothly around 480 eV in r²SCAN, 360 eV in PBEsol and 570 eV in LAK. The conductance per area, G, is averaged over the electrons' energies at 300 K, with the atoms at rest, and is summed over 1,130 inequivalent k-points in r²SCAN, which the program refined. With G₁ and G₂ the perfect crystals' ballistic conductances, the specific resistance is 1/G − (1/G₁ + 1/G₂)/2, a formula that takes the arriving electrons' directions to be randomised. 1 fΩ m² is 10⁻¹⁵ Ω m². Those sizes and methods are of the cell with 2.71 guests per nm². The clean boundary has the same cutoffs, in its own repeat.", "structure_found_by": "The clean boundary is flat, ordered and at 0 K. 873 trials on interatomic potentials, ranked by the learned potential PET-MAD, proposed its forms, at the crystal's own composition. r²SCAN relaxed the best in a periodic bicrystal, whose boundaries are about 14 Å apart, and this is the lowest that ended soundly, or the simplest that ties with it. It was then set between two perfect crystals at r²SCAN's lattice, which were held at the offset of that bicrystal's grains, and r²SCAN relaxed the 19 Å between them again, in a slab with about 7 Å or more of each. At 1.36 guests per nm², a learned potential proposed the guest's sites, r²SCAN relaxed 12 of them, and the lowest sound one was taken. Each denser cell starts from that site in a smaller repeat, with no new search, so it needn't be the lowest form at its coverage, and whether it would form wasn't calculated. Every cell was relaxed as a bicrystal with guests at one of its two boundaries, whose grains could part and slide, and then between perfect crystals as the clean one was. The guests are an ordered array, and not a random one. The dilute guest had no moment over 0.1 μB, so no cell has spin.", "tests": "On 15 ordered grain boundaries in 11 conductors, 25 Å of each crystal in the slab changed the resistance by at most 0.5%. Relaxing a region about 10 Å thicker around each of those boundaries changed its resistance by at most 2%. As a second code, SIESTA with TBtrans repeated 200 of our smaller ordered boundaries in PBEsol, on the same structures and by the same formula. Of those, 95 had a guest, and 183 were drawn at random. It gave no result on 2 more. Our DFT code's whole resistance differed from SIESTA's by a median 1.3%, and by at most 20%. In seven null tests, in which the guest was the host's own atom in a shaken supercell, the resistance came within 1.5% of the clean boundary's, and our margin for a real change is twice that. Without the refined run, what the guests add in the main method moved by a median 0.2% of the clean boundary's resistance, and by at most 3%, in 51 cells of 19 cases. A null test at copper's coherent twin was then 3.6% off, so without that run the margin is 7% at a boundary that reflects under a tenth.", "lab_check": "We found no usable measurement of what a known amount of an impurity adds to a boundary's resistance. On elemental metals' clean boundaries this method missed its lab check, as in earlier studies, since real polycrystals resisted up to several times as much.", "doubts": ["Some of these results are doubtful; see the notes after them."], "the_dilute_site": {"about": "In r²SCAN, PBEsol and RPBE, on r²SCAN's structures, scaled to each method's lattice, at a fixed length and at 0 K. A negative energy favours the boundary over the guest's lowest such site in the bulk. In 20 tests, twice the area moved such an energy by about 0.04 eV on average (3 to 6% of the mean size), and by 0.2 eV at most. The lab check above isn't of these energies.", "sort": "in place of Al", "distance_from_the_boundary's_plane_A": 0.91, "segregation_energy_eV": {"r²SCAN": -0.76, "PBEsol": -0.78, "RPBE": -0.71}}, "by_coverage": [{"guests_per_nm2": 1.36, "guests'_spacing_along_their_rows_and_between_those_A": [8.4, 8.8], "doubts": ["Some of these results are doubtful; see the notes after them."], "results": {"r²SCAN": {"specific_resistance_fOhm_m2": 0.958, "conductance_per_fOhm_m2": 0.4977, "perfect_crystal's_ballistic_conductance_per_fOhm_m2": 0.951, "percent_of_channels_reflected": 47.7, "program's_estimate_of_the_k_sum's_error_in_the_conductance_percent": 0.8}, "PBEsol": {"specific_resistance_fOhm_m2": 0.912, "conductance_per_fOhm_m2": 0.5193, "perfect_crystal's_ballistic_conductance_per_fOhm_m2": 0.986, "percent_of_channels_reflected": 47.3, "program's_estimate_of_the_k_sum's_error_in_the_conductance_percent": 0.8}, "LAK": {"specific_resistance_fOhm_m2": 0.992, "conductance_per_fOhm_m2": 0.4845, "perfect_crystal's_ballistic_conductance_per_fOhm_m2": 0.932, "percent_of_channels_reflected": 48.0, "program's_estimate_of_the_k_sum's_error_in_the_conductance_percent": 0.7}}, "clean_boundary's_specific_resistance_fOhm_m2": {"r²SCAN": 0.914, "PBEsol": 0.867, "LAK": 0.948}, "added_resistance_fOhm_m2": {"r²SCAN": 0.044, "PBEsol": 0.045, "LAK": 0.044}, "added_as_percent_of_the_clean": {"r²SCAN": 5, "PBEsol": 5, "LAK": 5}, "agreement": "All 3 methods with a value have it raise the resistance, by 5%.", "in_r²SCAN": {"guest's_neighbours_within_1.25_times_its_shortest_bonds_A": {"Al": [2.46, 2.54, 2.56, 2.59, 2.75, 2.79, 2.87, 3.03], "Cu": [2.49, 2.53, 2.6]}, "widening_over_the_clean_boundary_A": -0.05, "grains'_slide_from_the_start_A": 0.08, "largest_change_in_a_distance_under_3.5_A_from_the_start_A": 0.05, "guest's_Bader_charge_e": "left out, as the program doubted its basins"}, "notes_on_the_results": {"doubts": ["In r²SCAN and PBEsol and LAK this cell or the clean one lacks the second, refined self-consistent run, so their difference is less sure."]}}, {"guests_per_nm2": 2.71, "guests'_spacing_along_their_rows_and_between_those_A": [4.9, 7.6], "doubts": ["Some of these results are doubtful; see the notes after them."], "results": {"r²SCAN": {"specific_resistance_fOhm_m2": 1.07, "conductance_per_fOhm_m2": 0.4721, "perfect_crystal's_ballistic_conductance_per_fOhm_m2": 0.951, "percent_of_channels_reflected": 50.4, "program's_estimate_of_the_k_sum's_error_in_the_conductance_percent": 0.7}, "PBEsol": {"specific_resistance_fOhm_m2": 1.01, "conductance_per_fOhm_m2": 0.494, "perfect_crystal's_ballistic_conductance_per_fOhm_m2": 0.987, "percent_of_channels_reflected": 50.0, "program's_estimate_of_the_k_sum's_error_in_the_conductance_percent": 0.7}, "LAK": {"specific_resistance_fOhm_m2": 1.1, "conductance_per_fOhm_m2": 0.4605, "perfect_crystal's_ballistic_conductance_per_fOhm_m2": 0.933, "percent_of_channels_reflected": 50.6, "program's_estimate_of_the_k_sum's_error_in_the_conductance_percent": 0.7}}, "clean_boundary's_specific_resistance_fOhm_m2": {"r²SCAN": 0.914, "PBEsol": 0.867, "LAK": 0.948}, "added_resistance_fOhm_m2": {"r²SCAN": 0.153, "PBEsol": 0.144, "LAK": 0.151}, "added_as_percent_of_the_clean": {"r²SCAN": 17, "PBEsol": 17, "LAK": 16}, "agreement": "All 3 methods with a value have it raise the resistance, by 16% to 17%.", "in_r²SCAN": {"guest's_neighbours_within_1.25_times_its_shortest_bonds_A": {"Al": [2.47, 2.6, 2.63, 2.64, 2.71, 2.82, 2.89, 3.01], "Cu": [2.5, 2.51, 2.66]}, "widening_over_the_clean_boundary_A": -0.11, "grains'_slide_from_the_start_A": 0.26, "largest_change_in_a_distance_under_3.5_A_from_the_start_A": 0.2, "guest's_Bader_charge_e": "left out, as the program doubted its basins"}, "notes_on_the_results": {"doubts": ["In r²SCAN and PBEsol and LAK this cell or the clean one lacks the second, refined self-consistent run, so their difference is less sure."]}}], "the_boundary": {"about": "In r²SCAN, for the clean boundary in the periodic bicrystal. A bond joins unlike atoms within 3.2 Å. An atom is disturbed if its neighbours lie, as a root mean square, over a tenth of the shortest bond from their places in either grain.", "lattice_constants_A": [6.001, 6.001, 4.8], "energy_J_m2": 0.283, "excess_volume_A3_per_A2": 0.0, "repeat's_area_A2": 36.9, "the_boundary's_plane_is": "no mirror or glide plane", "disturbed_atoms_per_nm2": 35.2, "net_bonds_missing_per_nm2": 2.7, "shortest_distances_A": {"bicrystal": {"Al–Al": 2.63, "Al–Cu": 2.45, "Cu–Cu": 2.38}, "bulk": {"Al–Al": 2.7, "Al–Cu": 2.56, "Cu–Cu": 2.4}}}, "structure_at_2.71_guests_per_nm2": {"guest's_place_among_the_atoms_between_counted_from_0": 25, "repeat_in_the_plane_A": [[7.6847, 0.0, 0.0], [0.8445, 4.8015, 0.0]], "lower_crystal": {"fills_the_heights_below_A": 4.83, "vectors_A": [[0.8445, 4.8015, 0.0], [-7.6847, 0.0, 0.0], [-3.8423, -1.8753, 2.3425]], "atoms_A": [["Cu", 8.456, 4.701, 6.587], ["Cu", 6.958, 6.164, 7.759], ["Al", 12.296, 5.301, 8.292], ["Al", 6.961, 3.689, 8.397], ["Al", 9.952, 3.157, 7.971], ["Al", 9.304, 5.833, 8.717]]}, "atoms_between_A": [["Cu", 2.275, 3.242, 5.415], ["Al", 5.269, 0.237, 5.629], ["Al", 7.616, 2.371, 5.945], ["Al", 2.278, 0.766, 6.06], ["Al", 4.619, 2.909, 6.379], ["Cu", 8.46, 4.699, 6.595], ["Cu", 6.117, 1.367, 7.757], ["Al", 2.269, 3.154, 7.978], ["Al", 3.766, 0.502, 8.311], ["Al", 6.95, 3.691, 8.383], ["Al", 0.787, 1.021, 8.727], ["Cu", 4.604, 2.831, 8.929], ["Cu", 3.115, 4.281, 10.128], ["Al", 6.118, 1.302, 10.292], ["Al", 0.781, 3.386, 10.588], ["Al", 3.143, 1.812, 10.785], ["Al", 5.451, 3.971, 11.033], ["Cu", 0.793, 0.928, 11.311], ["Cu", 6.91, 2.417, 12.373], ["Al", 3.129, 4.181, 12.756], ["Al", 7.83, 4.692, 12.972], ["Al", 4.568, 1.725, 13.146], ["Al", 1.608, 1.937, 13.455], ["Cu", 5.443, 4.089, 13.543], ["Cu", 7.054, 2.866, 14.779], ["Ni", 3.302, 0.799, 15.058], ["Al", 1.726, 3.821, 15.272], ["Al", 5.977, 0.538, 15.419], ["Al", 4.501, 3.062, 15.674], ["Cu", 0.843, 1.413, 15.874], ["Cu", 3.054, 4.677, 17.124], ["Al", 6.904, 2.884, 17.265], ["Al", 4.513, 0.745, 17.61], ["Al", 2.247, 2.354, 17.707], ["Al", 7.563, 0.243, 18.003], ["Cu", 4.575, 3.217, 18.251], ["Cu", 6.064, 1.755, 19.4], ["Al", 3.075, 4.773, 19.635], ["Al", 0.721, 2.625, 19.927], ["Al", 6.059, 4.233, 20.051], ["Al", 3.724, 2.099, 20.372], ["Cu", 7.561, 0.299, 20.563], ["Cu", 2.212, 3.637, 21.739], ["Al", 6.068, 1.846, 21.955], ["Al", 4.558, 4.516, 22.278], ["Al", 1.372, 1.311, 22.385], ["Al", 7.554, 3.986, 22.702], ["Cu", 3.717, 2.192, 22.923]], "upper_crystal": {"fills_the_heights_above_A": 23.501, "vectors_A": [[-0.8445, -4.8015, 0.0], [7.6847, 0.0, 0.0], [3.8423, 1.8753, 2.3425]], "atoms_A": [["Cu", -0.133, 0.313, 20.573], ["Cu", 1.366, -1.15, 21.744], ["Al", -3.973, -0.287, 22.277], ["Al", 1.362, 1.326, 22.382], ["Al", -1.629, 1.857, 21.957], ["Al", -0.981, -0.818, 22.703]]}}, "notes_on_the_results": {"doubts": ["Its disturbed atoms lie in separate layers, or spread over more than 9 Å, so it may include a fault beside the named boundary, and its values are those of the whole."]}, "run_times": ["r²SCAN relaxation between two leads, in our DFT code (84 atoms): 11 s on one H200.", "r²SCAN relaxation of a bicrystal and its third vector, in our DFT code, 2 runs (144 atoms): 71 to 79 s each on 32 vCPUs (AMD EPYC, AMD EPYC 9755).", "r²SCAN relaxation between two leads, in our DFT code, 2 runs (84 to 168 atoms): 81 to 90 s each on 32 vCPUs (AMD EPYC).", "r²SCAN transmission in our DFT code, 2 runs (120 to 240 atoms): 1,381 to 3,171 s each on 32 vCPUs (AMD EPYC).", "PBEsol transmission in our DFT code, 3 runs (120 to 240 atoms): 1,223 to 2,397 s each on 32 vCPUs (AMD EPYC, AMD EPYC 9755, Intel Xeon).", "LAK transmission in our DFT code, 3 runs (120 to 240 atoms): 1,526 to 4,281 s each on 32 vCPUs (AMD EPYC, AMD EPYC 9755).", "r²SCAN transmission in our DFT code (120 atoms): 126 s on one H100.", "r²SCAN relaxation of a bicrystal and its third vector, in our DFT code, 2 runs (72 atoms): 91 to 264 s each on 16 vCPUs (Intel Xeon 6975P-C, Intel Xeon Platinum 8259CL)."]}